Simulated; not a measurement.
{"formula": "SrSc2O4", "space_group": "Cmcm", "property": "surface energy and band edges", "of": {"face": "(1 0 0)", "termination": "SrSc2O4, with SrSc2O4 at 1.59 Å beneath it as cut"}, "method": {"name": "r²SCAN on a slab, with HSE06 for the band edges that are marked so", "program": "dft", "known_error": "In our tests on ten faces, ionisation energies were on average 0.4 eV off in HSE06 and 0.8 in r²SCAN, and up to 1.1 and 1.7 too low (MgO), and seven faces' affinities 0.3 and 0.4 eV off on average, and up to 0.9 and 1.2; the surface energy is untested."}, "notes": ["The cut breaks 14.4 Sc–O (2.11 to 2.25 Å) and 10.8 Sr–O (2.43 to 2.57 Å) bonds per nm², for the two new faces together.", "The slab is bare and stoichiometric. A learned potential (PET-OMat) chose its cut and starting positions, from which r²SCAN relaxed it, with its middle held. A reconstruction may have been missed.", "The remaining notes are on the crystal's structure and ground state.", "The gap in r²SCAN is typically 20 to 30% too narrow, by our tests."], "caution": "Some of these results are doubtful; see the notes after them.", "values": {"surface_energy_J_per_m2": 1.47, "ionisation_energy_eV": 5.39, "electron_affinity_eV": 2.08, "ionisation_energy_hse06_eV": 6.11, "electron_affinity_hse06_eV": 1.64, "gap_at_face_eV": 3.32, "tensile_surface_stress_averaged_over_directions_N_per_m": 0.4, "outer_atoms_move_out_from_slab_middle_A": {"Sr": 0.21, "Sc": -0.26, "O": {"least": -0.27, "greatest": 0.6}}}, "structure": {"cell": {"a": 3.179, "b": 10.447, "c": 10.6}, "sites": [["Sr", "4c", 0, 0.1115, 0.25], ["Sc", "8f", 0, 0.3649, 0.0706], ["O", "4a", 0, 0, 0], ["O", "4c", 0, 0.4355, 0.25], ["O", "8f", 0, 0.2629, 0.6045]], "relaxed_in": "r²SCAN", "starting_structure": "a calculated one from the Materials Project", "slab": {"atoms": 154, "thickness_A": 17.5, "surface_cell": {"a": 10.45, "b": 10.6, "gamma": 90.0}}}, "ground_state": {"method": "r²SCAN", "program": "dft", "energy_above_hull_meV_per_atom": 32, "magnetic_order": "none"}, "notes_on_the_results": {"notes": ["Relaxing moves O atoms by up to 1.2 Å, so the values are of a face that has rearranged, and may no longer end as it was cut.", "The remaining notes are on the crystal's structure and ground state.", "The crystal lies 32 meV per atom above another structure of this formula, one from the Materials Project in space group Pnma."]}, "run_times": {"this_property": ["The learned potential PET-OMat, first guess at the structure, which DFT may not use (14 atoms): 8 s on 4 vCPUs (AMD EPYC).", "The learned potential PET-OMat, screening and relaxations of candidate slabs, 3 runs (at most 128 atoms): from 49 s (1 face) to 4.3 min (13 faces) on 16 vCPUs (AMD EPYC), summing to 6.5 min.", "r²SCAN relaxation in a fixed cell (70 atoms, 6 k-points, cell with vacuum, 5 steps): 28 s on 16 vCPUs (AMD EPYC).", "r²SCAN single point, 2 runs: 13 s (14 atoms, 66 k-points) and 68 s (70 atoms, 6 k-points, cell with vacuum) on 4 vCPUs.", "r²SCAN relaxation in a fixed cell, 4 runs (cell with vacuum): from 16 s (28 atoms, 18 k-points, 5 steps) to 56 s (112 atoms, 6 k-points, 6 steps) on 16 vCPUs (AMD EPYC), summing to 2.7 min.", "r²SCAN relaxation in a fixed cell (14 atoms, 18 k-points, cell with vacuum, 5 steps): 17 s on 4 vCPUs (AMD EPYC).", "r²SCAN single point, 5 runs (cell with vacuum): from 13 s (70 atoms, 4 k-points) to 40 s (112 atoms, 6 k-points) on 16 vCPUs (AMD EPYC), summing to 2.4 min.", "r²SCAN single point, 6 runs: from 11 s (14 atoms, 64 k-points) to 46 s (28 atoms, 28 k-points, cell with vacuum) on 4 vCPUs (AMD EPYC), summing to 2.4 min.", "r²SCAN single point with band energies, 3 runs (cell with vacuum): from 56 s (112 atoms, 6 k-points, bands at 14 k-points) to 1.8 min (154 atoms, 4 k-points, bands at 12 k-points) on 16 vCPUs, summing to 3.7 min.", "r²SCAN single point with band energies, 2 runs (14 atoms, bands at 1 k-point): 7 s (40 k-points) and 8 s (48 k-points) on 4 vCPUs (AMD EPYC).", "HSE06 single point with band energies (14 atoms, 48 k-points, bands at 1 k-point): 12 s on 16 vCPUs (AMD EPYC).", "HSE06 single point, 3 runs (cell with vacuum): from 17 s (14 atoms, 16 k-points) to 3.3 min (98 atoms, 4 k-points) on 16 vCPUs, summing to 4.6 min.", "Together these used 5.8 vCPU-hours.", "These runs were for 3 cuts of its faces together."]}}